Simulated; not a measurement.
{"step": "a step that breaks Hf44–O149, Hf49–O146, Si161–O191, Si161–O249 and Si163–H268 and forms Si161–Si163 and O249–H268, which the search gave in place of Si–H–Si → Si–Si + H on a nearby anion, in a cell of charge +1", "site": "a vacancy of O", "place": "2.2 Å into the amorphous SiO₂ from interface 1, monoclinic HfO₂(001) under amorphous SiO₂", "stack": "monoclinic HfO₂(001) on amorphous SiO₂", "model": "The clean cell has 267 atoms and is 11.5 × 11.6 Å in the plane. It repeats 13 Å of monoclinic HfO₂ and 14 Å of amorphous SiO₂, with no vacuum. The periodic stack has 13 Å of monoclinic HfO₂(001), at its own lattice, and 14 Å of amorphous SiO₂, with two abrupt interfaces and no hydrogen. The glass was melted and quenched between the crystal's faces, with springs to keep the crystal whole, on the learned potential NEP89, and then annealed on the learned potential PET-MAD, while a restraint kept the layers from polarising along the normal. This one was chosen from 8 that r²SCAN relaxed, by their energies, gaps, built-in fields and odd coordinations. r²SCAN aged it by keeping whichever of 377 local disturbances lowered it, and relaxed its atoms and its period. It is one model of many possible local structures.", "method": "Plane-wave PAW DFT in our DFT code, with waves that fade out about a cutoff of 510 eV and end at 561, the one k-point (¼, ¼, ¼) and 0.01 eV of Gaussian smearing. A model of springs sketched routes for this step, with its possible partners and the sides from which they meet. PET-MAD and another learned potential followed those, and proposed 8 routes. The meta-GGA r²SCAN took a single point at each one's top, and relaxed the ends of each, with all atoms free in a fixed lattice. It ran a climbing-image nudged elastic band of five inner images on 1 of them. The screened hybrid HSE06 then relaxed that route's ends and band again. The values in the double range-separated hybrid HISS are single points on HSE06's structures. A charge's periodic images are removed by this study's own solution of Komsa and Pasquarello's model for layered dielectrics. A band edge is the bulk's in the same functional, lined up by the potential in its layer. Every functional's start, top and end were solved with a search for lower electronic states. This is one step at one site of one model, and another mechanism can be lower. The energies have no vibrations, tunnelling or temperature.", "known_errors": "Against 10 measured activation energies of H₂'s reaction with dangling bonds and of the H's loss, with zero-point terms, HSE06 was 0.35 eV off on average (16% of their size). That missed our marks, but beat predicting no change between like cases. The others' mean misses were: HISS 0.36 eV (17%), r²SCAN 0.39 eV (18%). At the Si and Ge of a channel, its barriers counted from H₂ in the gas were on average 0.33 eV too low (21%), and its energies to free an H atom 0.48 eV too high (18%). Some of the measured barriers count from H₂ dissolved in the oxide, which could move that first error by 0.1 eV (6%) either way. Those are all in Si, SiGe, SiC or SiO₂, and no other material's, passivant's or step's energy was checked. In 162 cases drawn at random, a wider search from another seed found a top over 0.1 eV lower in r²SCAN for 11, by up to 1.05 eV (65% of its barrier). In 124 cases, VASP's r²SCAN barrier on the same structures differed by 0.01 eV on average (0.9%).", "notes": ["The path was begun for the named step, so a more direct one between these ends can be much lower.", "In HSE06 and r²SCAN the step between the relaxed ends differs from its name, as Si161–O191 also breaks and Si161–H268 is parted at both ends.", "In HSE06 and r²SCAN H268 starts on Si163 alone, and not midway in a bond.", "In HSE06 and r²SCAN an atom over 5 Å away moves by over 0.4 Å between the ends, so the energies may include a change in the stack itself.", "In r²SCAN another route's end, with the products placed otherwise, lies 0.16 eV under this one's, so the barrier from there is that much higher."], "conventions": "The reaction energy is the end's less the start's. Each is this route's own local minimum, with the reactants or the products side by side, and their lowest form can lie well under it. Atoms keep their numbers in the clean stack, but for added ones and the site's own H, which follow those, and z runs across the layers. Each near atom is given in one periodic image, so a bond may cross the cell's edge. An IAO charge is an atom's charge in our DFT code's intrinsic atomic orbitals. This thin cell's gap is wider than the bulk's, so it can hold a carrier on atoms that it would leave in a thick layer.", "bonds_in_HSE06": {"broken": ["Hf44–O149", "Hf49–O146", "Si161–O191", "Si161–O249", "Si163–H268"], "formed": ["Si161–Si163", "O249–H268"]}, "barrier_eV": {"HSE06": 3.48, "HISS": 3.84, "r²SCAN": 3.4}, "reverse_barrier_eV": {"HSE06": 1.25, "HISS": 1.4, "r²SCAN": 1.14}, "reaction_energy_eV": {"HSE06": 2.23, "HISS": 2.44, "r²SCAN": 2.26}, "agreement_of_the_functionals": {"spread_of_the_barrier": "0.44 eV, or 13% of HSE06's barrier", "all_give_the_reaction_energy_one_sign": true}, "paths": {"HSE06": {"distance_along_it_angstrom": [0.0, 1.21, 2.42, 2.78, 3.64, 4.99, 5.43], "uncorrected_energy_eV": [0.0, 0.37, 1.82, 2.22, 3.42, 2.25, 2.21], "lengths_angstrom": {"Hf44–O149": [2.14, 2.21, 2.55, 2.69, 2.81, 3.13, 3.06], "Hf49–O146": [2.5, 2.7, 3.01, 3.07, 3.13, 3.32, 3.3], "O146–H268": [3.85, 3.44, 2.84, 2.65, 2.43, 2.77, 3.07], "Si161–Si163": [3.75, 3.58, 2.94, 2.87, 2.63, 2.35, 2.34], "Si161–O191": [1.71, 1.77, 2.77, 2.86, 3.04, 3.33, 3.31], "Si161–O249": [1.71, 1.74, 1.81, 2.05, 2.4, 2.71, 2.68], "Si161–H268": [3.08, 2.71, 1.79, 1.67, 1.75, 2.59, 2.82], "Si163–H268": [1.46, 1.45, 1.51, 1.54, 1.86, 2.52, 2.64], "O249–H268": [2.65, 2.4, 2.13, 2.04, 1.35, 0.96, 0.97]}}, "r²SCAN": {"distance_along_it_angstrom": [0.0, 1.0, 1.82, 2.82, 3.77, 4.57, 5.49], "uncorrected_energy_eV": [0.0, 0.13, 1.16, 2.03, 3.34, 2.5, 2.25], "lengths_angstrom": {"Hf44–O149": [2.14, 2.16, 2.29, 2.58, 2.75, 2.9, 2.99], "Hf49–O146": [2.5, 2.59, 2.83, 3.07, 3.15, 3.23, 3.29], "O146–H268": [3.85, 3.69, 3.31, 2.69, 2.42, 2.59, 3.11], "Si161–Si163": [3.74, 3.65, 3.3, 2.9, 2.64, 2.41, 2.35], "Si161–O191": [1.71, 1.73, 2.29, 2.82, 3.03, 3.23, 3.29], "Si161–O249": [1.71, 1.73, 1.73, 1.99, 2.44, 2.65, 2.67], "Si161–H268": [3.07, 2.9, 2.38, 1.69, 1.76, 2.25, 2.86], "Si163–H268": [1.46, 1.46, 1.45, 1.53, 1.86, 2.29, 2.64], "O249–H268": [2.63, 2.53, 2.3, 2.07, 1.35, 0.97, 0.97]}}}, "hydrogen's_vibrations_in_r²SCAN": {"moving_atoms_with_all_others_held": ["H268"], "harmonic_modes_per_cm": {"start": [847, 895, 2276], "top": ["1173i", 1142, 1519], "end": [544, 897, 3493]}, "zero_point_energy_to_add_eV": {"barrier": {"H": -0.084, "D": -0.059}, "reverse_barrier": {"H": -0.141, "D": -0.1}, "reaction_energy": {"H": 0.057, "D": 0.04}}}, "rates": {"about": "Estimates as (kT/h) exp(−barrier/kT), with any zero-point term above, and with no entropy or tunnelling. They are for atoms that already lie as at that end, so the supply of a reactant isn't in them. A barrier under 0.15 eV has none, nor has a path with no top between its ends, or an end that is held or that lies over a dip. The isotope ratio is from the harmonic partition functions of the modes above. An error of 0.1 eV is a factor of 18 at 125 °C, and of 6 at 400 °C.", "forward at 125 °C": {"log10_per_second": {"HSE06": -30.1, "HISS": -34.6, "r²SCAN": -29.1}, "spread_in_decades": 5.5, "rate_over_that_with_D_for_every_moving_H": 2.2}, "forward at 400 °C": {"log10_per_second": {"HSE06": -12.3, "HISS": -15.0, "r²SCAN": -11.7}, "spread_in_decades": 3.3, "rate_over_that_with_D_for_every_moving_H": 1.8}, "reverse at 125 °C": {"log10_per_second": {"HSE06": -1.1, "HISS": -3.0, "r²SCAN": 0.3}, "spread_in_decades": 3.3, "rate_over_that_with_D_for_every_moving_H": 3.8}, "reverse at 400 °C": {"log10_per_second": {"HSE06": 4.8, "HISS": 3.7, "r²SCAN": 5.7}, "spread_in_decades": 2.0, "rate_over_that_with_D_for_every_moving_H": 2.4}}, "electrons_in_HSE06": {"gap of monoclinic HfO₂, eV": 5.68, "start": {"iao_charges": {"H268": -0.2, "Si163": 1.59, "Si161": 1.71, "O146": -0.92}}, "top": {"iao_charges": {"H268": 0.12, "Si163": 1.51, "Si161": 1.53, "O146": -0.93}, "localised orbitals over the valence edge of monoclinic HfO₂": [{"eV": 0.01, "spin": "both", "filling": 1.0, "largest_shares": {"O249": 0.24, "H268": 0.17, "Si163": 0.1, "Si161": 0.07}}]}, "end": {"iao_charges": {"H268": 0.4, "Si163": 1.36, "Si161": 1.34, "O146": -0.94}, "localised orbitals over the valence edge of monoclinic HfO₂": [{"eV": 0.39, "spin": "both", "filling": 1.0, "largest_shares": {"Si163": 0.23, "Si161": 0.22, "O202": 0.09, "O267": 0.08}}]}}, "ends_in_HSE06": {"start": [{"atom": "H268", "bonds_angstrom": {"Si163": 1.462}}, {"atom": "Si163", "bonds_angstrom": {"H268": 1.462, "O197": 1.6, "O240": 1.608, "O202": 1.64}, "bond_angles_degrees": [106.2, 108.8, 109.1, 109.6, 111.2, 112.0]}, {"atom": "Si161", "bonds_angstrom": {"O267": 1.659, "O249": 1.707, "O191": 1.709, "O149": 1.71, "O146": 1.781}}, {"atom": "O146", "bonds_angstrom": {"Si184": 1.658, "Si161": 1.781, "Hf49": 2.501}, "bond_angles_degrees": [95.3, 117.0, 144.6]}], "end": [{"atom": "H268", "bonds_angstrom": {"O249": 0.967}}, {"atom": "Si163", "bonds_angstrom": {"O240": 1.6, "O197": 1.629, "O202": 1.651, "Si161": 2.343}, "bond_angles_degrees": [89.7, 108.7, 109.2, 109.5, 116.6, 120.9]}, {"atom": "Si161", "bonds_angstrom": {"O149": 1.598, "O267": 1.644, "O146": 1.697, "Si163": 2.343}, "bond_angles_degrees": [94.0, 96.9, 104.3, 110.3, 111.8, 135.2]}, {"atom": "O146", "bonds_angstrom": {"Si184": 1.644, "Si161": 1.697}, "bond_angles_degrees": [109.5]}]}, "near_atoms_in_HSE06_angstrom": {"start": {"H268": [-0.49, 0.7, 0.86], "O249": [0.79, 0.07, -1.38], "Si161": [2.15, 0.84, -0.7], "Si163": [-0.36, -0.42, 1.78], "O197": [-1.71, -1.27, 1.65], "O146": [2.86, -0.75, -0.35], "O149": [1.63, 2.34, -1.33], "O202": [0.92, -1.38, 1.39], "Hf46": [0.01, 1.67, -2.44], "O267": [2.03, 1.27, 0.89], "O138": [-0.23, -2.89, -0.99], "Hf45": [0.89, -1.8, -2.49], "O240": [-0.16, 0.14, 3.27], "Si184": [2.5, -1.43, 1.12], "O122": [-1.74, 0.81, -2.91], "Si155": [-2.62, -2.61, 1.67], "O241": [-3.3, -1.28, -1.74], "O191": [3.49, 1.04, -1.75], "O255": [2.23, -3.24, -1.67], "Hf47": [-2.37, -3.0, -1.77], "O215": [3.3, -0.56, 2.22], "Si178": [3.32, 1.03, 1.85], "O194": [3.08, -2.93, 0.89], "O124": [2.85, -1.22, -3.1], "O242": [4.5, 1.41, 0.85], "Si157": [3.47, -3.29, -0.63], "Si170": [-0.57, 0.49, 4.79], "Hf44": [3.12, 2.83, -2.78], "Hf49": [4.54, -0.68, -2.19], "O141": [4.79, -2.5, -1.23]}, "top, those over 0.1 Å from the start": {"H268": [0.0, 0.0, 0.0], "O249": [0.09, -0.23, -1.32], "Si161": [1.48, 0.9, 0.28], "Si163": [-0.21, -0.45, 1.79], "O197": [-1.58, -1.17, 1.39], "O146": [2.38, -0.47, 0.01], "O149": [1.31, 2.01, -0.83], "O202": [1.04, -1.47, 1.96], "Hf46": [-0.04, 1.52, -2.35], "O267": [2.02, 1.48, 1.7], "O138": [-0.27, -2.99, -0.97], "O240": [-0.42, 0.41, 3.12], "Si184": [2.54, -1.4, 1.37], "O122": [-1.81, 0.89, -3.02], "Si155": [-2.5, -2.52, 1.62], "O191": [3.57, 1.09, -1.91], "O215": [3.51, -0.56, 2.35], "Si178": [3.55, 1.05, 2.11], "O194": [3.12, -2.83, 0.9], "O242": [4.37, 1.41, 0.78], "Si170": [-0.63, 0.55, 4.73], "Hf44": [3.2, 2.76, -2.76], "Hf49": [4.5, -0.57, -2.3], "O141": [4.7, -2.38, -1.23]}, "end, those over 0.1 Å from the start": {"H268": [-0.74, -0.63, -0.71], "O249": [-0.11, -0.35, -1.39], "Si161": [1.27, 0.92, 0.52], "Si163": [-0.2, -0.33, 1.85], "O197": [-1.51, -1.06, 1.2], "O146": [2.21, -0.42, 0.09], "O149": [1.11, 1.9, -0.72], "O202": [0.98, -1.45, 2.1], "Hf46": [-0.06, 1.55, -2.32], "O267": [2.1, 1.62, 1.76], "O138": [-0.27, -3.01, -1.02], "Hf45": [0.82, -1.89, -2.52], "O240": [-0.62, 0.31, 3.26], "Si184": [2.45, -1.38, 1.42], "O122": [-1.82, 0.92, -3.03], "Si155": [-2.41, -2.4, 1.56], "O191": [3.52, 1.09, -1.9], "O215": [3.47, -0.55, 2.37], "Si178": [3.57, 1.06, 2.12], "O194": [3.05, -2.79, 0.9], "O242": [4.42, 1.33, 0.79], "Si170": [-0.71, 0.54, 4.85], "Hf44": [3.21, 2.76, -2.78], "Hf49": [4.48, -0.55, -2.29], "O141": [4.67, -2.34, -1.22]}}, "run_times": ["r²SCAN relaxation in our DFT code (267 atoms): 128 s on 16 vCPUs (AMD EPYC).", "r²SCAN single point with a search for lower states in our DFT code (267 atoms): 174 s on 32 vCPUs (AMD EPYC).", "sketches of the reaction's routes from a model of springs: 5 s on 2 vCPUs (AMD EPYC).", "searches for saddles and their ends with a learned potential, and not DFT (267 atoms): 37 s on one shared H100.", "r²SCAN single point in our DFT code, 8 runs (267 atoms): 66 to 203 s each on 16 vCPUs (AMD EPYC, AMD EPYC 9755, AMD EPYC 9R45, Intel Xeon 6975P-C).", "r²SCAN relaxation of a reaction's end in our DFT code, 16 runs (267 atoms): 250 to 1,262 s each on 16 vCPUs (AMD EPYC, AMD EPYC 9755, Intel Xeon, Intel Xeon 6975P-C).", "search of the reaction's routes with the learned potential PET-MAD (267 atoms): 1,259 s on 16 vCPUs (AMD EPYC).", "r²SCAN elastic band in our DFT code (267 atoms): 54 s on one H100.", "r²SCAN single point with a search for lower states in our DFT code, 3 runs (267 atoms): 19 s each on one H100.", "HSE06 relaxation in our DFT code (267 atoms): 445 s on 32 vCPUs (AMD EPYC).", "HSE06 single point with a search for lower states in our DFT code (267 atoms): 61 s on one H200.", "HSE06 relaxation of a reaction's end in our DFT code, 2 runs (267 atoms): 22 to 23 s each on one H100.", "HSE06 elastic band in our DFT code (267 atoms): 167 s on one H100.", "HSE06 single point with a search for lower states in our DFT code, 2 runs (267 atoms): 64 to 65 s each on one H100.", "HSE06 single point with a search for lower states in our DFT code (267 atoms): 3,231 s on 32 vCPUs (Intel Xeon).", "HISS single point with a search for lower states in our DFT code, 2 runs (267 atoms): 81 to 90 s each on one H100.", "HISS single point with a search for lower states in our DFT code (267 atoms): 89 s on one H200.", "HISS single point with a search for lower states in our DFT code (267 atoms): 2,030 s on 32 vCPUs (AMD EPYC).", "r²SCAN displacements of hydrogen in our DFT code, 3 runs (267 atoms): 394 to 643 s each on 16 vCPUs (AMD EPYC, AMD EPYC 9755)."]}